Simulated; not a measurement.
{"material": "Mo₀.₇₅W₀.₂₅Se₂ on MoTe₂", "family": "stacked monolayers of transition-metal dichalcogenides", "design": {"first": "MoTe2", "second": "Mo0.75W0.25Se2"}, "what": "The band offsets of one monolayer on another. The barrier for an electron is the second sheet's conduction edge less the first's, and for a hole the first's valence edge less the second's. Where a sheet's two faces are of different elements, the one named last faces the other sheet. A polar sheet's free structure may be given either way up. No sheet's stability was tested. Structures are Cartesian, in Å.", "method": "Each free sheet is relaxed in r²SCAN+rVV10 within its structure type, after a rough relaxation in PBEsol. Its band edges against the vacuum are HSE06's, with r²SCAN's shift by spin–orbit coupling. A slightly strained common cell, relaxed in r²SCAN+rVV10, adds the dipole that joining makes. It stands for a twisted or incommensurate stack, on which the spacing and binding depend. The sheets' mixing of states and screening of each other are left out, as are excitons, and an alloy is one ordered cell. All is in VASP, without spin polarisation.", "check_against_measurements": {"summary": "Five measured barriers for electrons, all between dichalcogenides of Mo, W or Pt, were missed by 0.07 eV on average, and the difference between two that share a sheet by 0.13 eV, against 0.29 for predicting no change. Three are differences of excitons' energies that neglect their binding, so are probably too small (Baranowski 2017, Catanzaro 2023, Zhao 2024), one is converted from a valence offset (Li 2021, with Goryca 2019's gaps), and the only one from tunnelling spectra was missed by 0.26 eV (Zhang 2025). No polar sheet, no sheet of Zr, Hf or Pd, and no gap or binding energy was checked.", "properties": {"barrier for electrons": {"bar": "missed, with only five measured junctions and four independent changes, where it asks for six of each (their error in a change was 0.13 eV, against 0.29 for predicting none)", "least_change_taken_as_resolved": "0.3 eV"}}, "failed": {"barrier for holes": "an error in a change of 1.12 eV, against a bar of 0.35 and 1.07 for predicting no change, mostly through three doubtful measurements among nine"}}, "caution": "Some of these results are doubtful; see the notes after them.", "first": {"name": "MoTe2", "formula": "MoTe2", "structure_type": "trigonal prisms, like MoS₂", "edges_against_the_facing_vacuum_eV": {"r2SCAN": {"valence": -5.036, "conduction": -3.867}, "HSE06": {"valence": -5.216, "conduction": -3.713}, "HSE06_with_spin_orbit_shift": {"valence": -5.084, "conduction": -3.716}}, "edges_in_this_cell's_zone": ["K", "K"], "gap_eV": 1.367, "least_direct_gap_eV": 1.367, "vacuum_rise_from_far_to_facing_side_eV": 0.0, "before_relaxing": {"symbols": ["Te", "Mo", "Te"], "cell": [[3.5894, 0.0, 0.0], [-1.7947, 3.108512, 0.0], [0.0, 0.0, 17.58497]], "positions": [[0.0, 2.072341, 7.0], [0.0, 0.0, 8.792485], [0.0, 2.072341, 10.58497]]}, "relaxed": {"symbols": ["Te", "Mo", "Te"], "cell": [[3.542262, 0.0, 0.0], [-1.771131, 3.067689, 0.0], [0.0, 0.0, 17.591053]], "positions": [[-0.0, 2.045126, 7.0], [-0.0, 0.0, 8.795526], [-0.0, 2.045126, 10.591053]]}}, "second": {"name": "Mo0.75W0.25Se2", "formula": "Mo3WSe8", "structure_type": "trigonal prisms, with the metals ordered in a 2×2 cell", "edges_against_the_facing_vacuum_eV": {"r2SCAN": {"valence": -5.492, "conduction": -3.923}, "HSE06": {"valence": -5.688, "conduction": -3.773}, "HSE06_with_spin_orbit_shift": {"valence": -5.556, "conduction": -3.78}}, "edges_in_this_cell's_zone": ["K", "K"], "gap_eV": 1.776, "least_direct_gap_eV": 1.776, "vacuum_rise_from_far_to_facing_side_eV": -0.0, "before_relaxing": {"symbols": ["Se", "Mo", "Se", "Se", "Mo", "Se", "Se", "Mo", "Se", "Se", "W", "Se"], "cell": [[6.7072, 0.0, 0.0], [-3.3536, 5.808606, 0.0], [0.0, 0.0, 17.349461]], "positions": [[-0.0, 1.936202, 7.0], [0.0, 0.0, 8.674731], [-0.0, 1.936202, 10.349461], [-1.6768, 4.840505, 7.0], [-1.6768, 2.904303, 8.674731], [-1.6768, 4.840505, 10.349461], [3.3536, 1.936202, 7.0], [3.3536, 0.0, 8.674731], [3.3536, 1.936202, 10.349461], [1.6768, 4.840505, 7.0], [1.6768, 2.904303, 8.674731], [1.6768, 4.840505, 10.349461]]}, "relaxed": {"symbols": ["Se", "Mo", "Se", "Se", "Mo", "Se", "Se", "Mo", "Se", "Se", "W", "Se"], "cell": [[6.615529, 0.0, 0.0], [-3.307764, 5.729216, 0.0], [0.0, 0.0, 17.323961]], "positions": [[0.001049, 1.910344, 7.00189], [-3.303195, 5.726578, 8.661981], [0.001049, 1.910344, 10.322072], [-1.653882, 4.774347, 7.0], [-1.653882, 2.869885, 8.661981], [-1.653882, 4.774347, 10.323961], [3.306716, 1.910344, 7.00189], [-0.00457, 5.726578, 8.661981], [3.306716, 1.910344, 10.322072], [1.653882, 4.773136, 7.00189], [1.653882, 2.864608, 8.661981], [1.653882, 4.773136, 10.322072]]}}, "alignment": "type II, with electrons in Mo₀.₇₅W₀.₂₅Se₂ and holes in MoTe₂, 1.34 eV apart", "barriers_from_first_into_second_eV": {"electron": -0.028, "hole": 0.437}, "stack": {"principal_strains": [[0.0181, 0.0181], [-0.0172, -0.0172]], "spacing_A": 3.72, "rigid_binding_meV_per_A2": 17.2, "rise_of_second_sheet_by_the_dipole_eV": 0.036, "before_relaxing": {"symbols": ["Te", "Mo", "Te", "Te", "Mo", "Te", "Te", "Mo", "Te", "Te", "Mo", "Te", "Te", "Mo", "Te", "Te", "Mo", "Te", "Te", "Mo", "Te", "Te", "Mo", "Te", "Te", "Mo", "Te", "Te", "Mo", "Te", "Te", "Mo", "Te", "Te", "Mo", "Te", "Te", "Mo", "Te", "Se", "Mo", "Se", "Se", "Mo", "Se", "Se", "Mo", "Se", "Se", "W", "Se", "Se", "Mo", "Se", "Se", "Mo", "Se", "Se", "Mo", "Se", "Se", "W", "Se", "Se", "Mo", "Se", "Se", "Mo", "Se", "Se", "Mo", "Se", "Se", "W", "Se", "Se", "Mo", "Se", "Se", "Mo", "Se", "Se", "Mo", "Se", "Se", "W", "Se"], "cell": [[13.00346, 0.0, 0.0], [-6.50173, 11.261327, 0.0], [0.0, 0.0, 24.344014]], "positions": [[-1.500399, 8.951311, 7.0], [-3.000799, 10.395071, 8.795526], [-1.500399, 8.951311, 10.591053], [2.000532, 8.085055, 7.0], [0.500133, 9.528815, 8.795526], [2.000532, 8.085055, 10.591053], [5.501464, 7.218799, 7.0], [4.001064, 8.662559, 8.795526], [5.501464, 7.218799, 10.591053], [9.002395, 6.352544, 7.0], [7.501996, 7.796303, 8.795526], [9.002395, 6.352544, 10.591053], [-0.500133, 5.486288, 7.0], [-2.000532, 6.930048, 8.795526], [-0.500133, 5.486288, 10.591053], [3.000798, 4.620032, 7.0], [1.500399, 6.063792, 8.795526], [3.000798, 4.620032, 10.591053], [6.50173, 3.753776, 7.0], [5.001331, 5.197536, 8.795526], [6.50173, 3.753776, 10.591053], [10.002661, 2.88752, 7.0], [8.502262, 4.33128, 8.795526], [10.002661, 2.88752, 10.591053], [0.500133, 2.021264, 7.0], [-1.000266, 3.465024, 8.795526], [0.500133, 2.021264, 10.591053], [4.001065, 1.155008, 7.0], [2.500665, 2.598768, 8.795526], [4.001065, 1.155008, 10.591053], [7.501996, 0.288752, 7.0], [6.001597, 1.732512, 8.795526], [7.501996, 0.288752, 10.591053], [4.501197, 10.683823, 7.0], [9.502528, 0.866256, 8.795526], [4.501197, 10.683823, 10.591053], [-5.001331, 9.817567, 7.0], [0.0, 0.0, 8.795526], [-5.001331, 9.817567, 10.591053], [-1.315433, 4.86103, 17.342124], [3.556374, 5.798071, 15.682033], [-1.315433, 4.86103, 14.021942], [1.935433, 4.86222, 17.344014], [0.314491, 5.79807, 15.682033], [1.935433, 4.86222, 14.020053], [10.063625, 2.047483, 17.342124], [1.935433, 2.990518, 15.682033], [10.063625, 2.047483, 14.021942], [0.30897, 2.047483, 17.342124], [-1.315432, 2.985332, 15.682033], [0.30897, 2.047483, 14.021942], [5.186297, 4.86103, 17.342124], [10.058104, 5.798071, 15.682033], [5.186297, 4.86103, 14.021942], [8.437163, 4.86222, 17.344014], [6.816221, 5.79807, 15.682033], [8.437163, 4.86222, 14.020053], [3.561895, 2.047483, 17.342124], [8.437163, 2.990518, 15.682033], [3.561895, 2.047483, 14.021942], [6.8107, 2.047483, 17.342124], [5.186298, 2.985332, 15.682033], [6.8107, 2.047483, 14.021942], [-4.566298, 10.491693, 17.342124], [0.305509, 11.428735, 15.682033], [-4.566298, 10.491693, 14.021942], [-1.315432, 10.492883, 17.344014], [-2.936374, 11.428734, 15.682033], [-1.315432, 10.492883, 14.020053], [6.81276, 7.678147, 17.342124], [-1.315432, 8.621182, 15.682033], [6.81276, 7.678147, 14.021942], [-2.941895, 7.678147, 17.342124], [-4.566297, 8.615996, 15.682033], [-2.941895, 7.678147, 14.021942], [1.935432, 10.491693, 17.342124], [6.807239, 11.428735, 15.682033], [1.935432, 10.491693, 14.021942], [5.186298, 10.492883, 17.344014], [3.565356, 11.428734, 15.682033], [5.186298, 10.492883, 14.020053], [0.31103, 7.678147, 17.342124], [5.186298, 8.621182, 15.682033], [0.31103, 7.678147, 14.021942], [3.559835, 7.678147, 17.342124], [1.935433, 8.615996, 15.682033], [3.559835, 7.678147, 14.021942]]}, "relaxed": {"symbols": ["Te", "Mo", "Te", "Te", "Mo", "Te", "Te", "Mo", "Te", "Te", "Mo", "Te", "Te", "Mo", "Te", "Te", "Mo", "Te", "Te", "Mo", "Te", "Te", "Mo", "Te", "Te", "Mo", "Te", "Te", "Mo", "Te", "Te", "Mo", "Te", "Te", "Mo", "Te", "Te", "Mo", "Te", "Se", "Mo", "Se", "Se", "Mo", "Se", "Se", "Mo", "Se", "Se", "W", "Se", "Se", "Mo", "Se", "Se", "Mo", "Se", "Se", "Mo", "Se", "Se", "W", "Se", "Se", "Mo", "Se", "Se", "Mo", "Se", "Se", "Mo", "Se", "Se", "W", "Se", "Se", "Mo", "Se", "Se", "Mo", "Se", "Se", "Mo", "Se", "Se", "W", "Se"], "cell": [[13.00346, 0.0, 0.0], [-6.50173, 11.261327, 0.0], [0.0, 0.0, 24.635506]], "positions": [[-1.500115, 8.951302, 7.000985], [-3.00059, 10.39327, 8.774599], [-1.500129, 8.949402, 10.552763], [2.000312, 8.085084, 7.000948], [0.500003, 9.528876, 8.775993], [2.000666, 8.086109, 10.552664], [5.501056, 7.219151, 7.000308], [3.999958, 8.662025, 8.774249], [5.499292, 7.217276, 10.550834], [9.002802, 6.35278, 7.000758], [7.500906, 7.794727, 8.773422], [9.001488, 6.352671, 10.551957], [-0.499906, 5.486723, 7.000564], [-2.000466, 6.930555, 8.77511], [-0.495852, 5.489362, 10.548518], [3.000765, 4.620166, 7.000601], [1.501903, 6.064358, 8.77484], [3.006666, 4.619415, 10.549113], [6.501859, 3.753733, 7.00046], [5.002497, 5.197335, 8.773396], [6.50248, 3.754829, 10.552647], [10.003099, 2.887849, 7.000158], [8.501511, 4.332618, 8.77353], [10.001724, 2.893677, 10.546481], [0.500155, 2.021191, 7.0], [-0.999824, 3.466818, 8.773194], [0.502435, 2.021327, 10.540678], [4.001112, 1.154411, 7.000347], [2.502924, 2.598366, 8.773197], [4.00357, 1.150402, 10.548133], [7.501905, 0.288511, 7.000927], [6.002084, 1.732971, 8.774212], [7.499307, 0.290935, 10.551522], [4.50107, 10.683916, 7.000358], [9.500938, 0.867785, 8.773854], [4.495593, 10.685306, 10.54512], [-5.001381, 9.817676, 7.000392], [-0.000819, -0.001054, 8.773118], [-5.004309, 9.811805, 10.54613], [-1.316096, 4.862736, 17.63224], [3.556108, 5.798593, 15.949681], [-1.319441, 4.859363, 14.271478], [1.935458, 4.863526, 17.634276], [0.311937, 5.798715, 15.951478], [1.930028, 4.863897, 14.268302], [10.061003, 2.045959, 17.63328], [1.934533, 2.992058, 15.954718], [10.06236, 2.040459, 14.273157], [0.310064, 2.04715, 17.63453], [-1.317649, 2.984061, 15.95496], [0.308386, 2.046872, 14.280219], [5.186512, 4.86253, 17.630485], [-2.946435, 5.798351, 15.95023], [5.184874, 4.863528, 14.264744], [8.436977, 4.862442, 17.632988], [6.816105, 5.798094, 15.948602], [8.437166, 4.860056, 14.263351], [3.560687, 2.047158, 17.632765], [8.436505, 2.989024, 15.950382], [3.557238, 2.051018, 14.271286], [6.811775, 2.046729, 17.631041], [5.18617, 2.985987, 15.949553], [6.811998, 2.045404, 14.265406], [-4.565252, 10.49279, 17.63287], [6.808463, 0.167282, 15.949684], [-4.56283, 10.497962, 14.274282], [-1.314648, 10.493288, 17.633224], [3.566692, 0.169719, 15.952548], [-1.314111, 10.495966, 14.263629], [6.811514, 7.676662, 17.631589], [-1.315449, 8.621706, 15.949425], [6.814694, 7.678807, 14.266695], [-2.940468, 7.677515, 17.631122], [-4.565173, 8.616248, 15.950817], [-2.939629, 7.679008, 14.265485], [1.935278, 10.492213, 17.631154], [0.307166, 0.167534, 15.956484], [1.938172, 10.49005, 14.267052], [5.186765, 10.492352, 17.635506], [10.067475, 0.165124, 15.95345], [5.191699, 10.491912, 14.273255], [0.308986, 7.677331, 17.631109], [5.187624, 8.619468, 15.95156], [0.307383, 7.676854, 14.264487], [3.561009, 7.677206, 17.631177], [1.93513, 8.614294, 15.949532], [3.562296, 7.677089, 14.265907]]}}, "notes_on_the_results": {"warnings": ["One barrier is too near zero for this method to settle the type of alignment."]}, "run_times": ["r²SCAN+rVV10 relaxation of a free sheet in VASP, on 9×9 k-points (3 atoms): 271 s on 16 vCPUs (Intel Xeon).", "r²SCAN and HSE06 bands of a free sheet in VASP, on 18×18 k-points (3 atoms): 262 s on 16 vCPUs (Intel Xeon).", "r²SCAN bands of a free sheet with spin–orbit coupling in VASP, on 36×36 k-points (3 atoms): 440 s on 16 vCPUs (Intel Xeon).", "r²SCAN+rVV10 relaxation of a free sheet in VASP, on 5×5 k-points (12 atoms): 1,054 s on 16 vCPUs (AMD EPYC).", "r²SCAN and HSE06 bands of a free sheet in VASP, on 6×6 k-points (12 atoms): 244 s on 60 vCPUs (AMD EPYC).", "r²SCAN bands of a free sheet with spin–orbit coupling in VASP, on 6×6 k-points (12 atoms): 216 s on 60 vCPUs (AMD EPYC).", "r²SCAN+rVV10 search for the stack's spacing in VASP, on 2×2 k-points (87 atoms): 3,999 s on 60 vCPUs (Intel Xeon).", "r²SCAN+rVV10 relaxation of the stack in VASP, on 2×2 k-points (87 atoms): 2,390 s on 60 vCPUs (Intel Xeon).", "r²SCAN+rVV10 energy and dipole of the stack in VASP, on 2×2 k-points (87 atoms): 1,067 s on 60 vCPUs (Intel Xeon).", "r²SCAN+rVV10 energy and dipole of the stack's lower sheet in VASP, on 2×2 k-points (39 atoms): 588 s on 60 vCPUs (Intel Xeon).", "r²SCAN+rVV10 energy and dipole of the stack's upper sheet in VASP, on 2×2 k-points (48 atoms): 467 s on 60 vCPUs (AMD EPYC)."]}